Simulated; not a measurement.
{"material": "amorphous Si₆₅Ge₁₅B₁₁La₉ oxide", "family": "silicate glasses and oxynitrides", "design": {"base": "Si", "second": "La", "second_percent": 9, "third": "B", "third_percent": 11, "fourth": "Ge", "fourth_percent": 15, "nitrogen": 0}, "nominal_atomic_percent": {"B": 3.79, "Ge": 5.17, "La": 3.1, "O": 65.52, "Si": 22.41}, "method": "One cell of this glass, which learned potentials quenched from the melt and DFT then relaxed. One cell's values scatter about the glass's. Springs kept the hot anions from pairing. So fast a quench leaves more disorder than a real glass has, and the composition may really crystallise or unmix. VASP then calculated the cells in r²SCAN+rVV10 at one k-point, without spin. A learned potential proposes how the ions follow a strain or a field, and directions in which it slides are pinned. That can leave one cell's modulus a fifth too high. The moduli are Voigt's averages, an upper bound. Neighbours are counted within 1.32 times the cation's usual distance to its three nearest anions, and their means are over the cations. The mean bond length averages each kind of bond's median. The formation energy is from the elements' crystals and molecules, with no correction. The electrons' responses are plain r²SCAN's. The spectrum is of independent electrons on a finer mesh, with the empty bands raised by HSE06's shift. Tauc's line is fitted where α is 30,000 to 200,000 per cm, and no gap is given where it ends well below the cells' lowest transitions. The index is at 633 nm, from ε∞ in a finite field, with that spectrum's dispersion.", "check_against_measurements": {"summary": "Against measurements on dense films and bulk glasses of oxides and oxynitrides, this method's mean error, and its root-mean-square error in a change, were: density 1% low and 5% (45 cases); Young's modulus 18% low and 21% (29 cases); index 1% high and 3% (34 cases); dielectric constant κ 3% low and 37% (76 cases); Tauc gap 13% low and 23% (31 cases, and 1 with no value). Over amorphous materials of all sorts, they were 1% high and 2% for 50 bond lengths, and 1% high and 13% for 53 coordination numbers. No formation energy or thermal conductivity was compared.", "properties": {"density": {"bar": "met", "least_change_taken_as_resolved": "12%"}, "Young's modulus": {"bar": "missed, with an error in a change of 21% (23% among films), against a bar of 11% and 64% for predicting no change", "least_change_taken_as_resolved": "26%"}, "refractive index": {"bar": "missed, with an error in a change of 4.1% among films, against a bar of 3.5% and 19% for predicting no change", "least_change_taken_as_resolved": "7%"}, "dielectric constant κ": {"bar": "missed, with an error in a change of 37% (45% among films), against a bar of 15% and 90% for predicting no change", "least_change_taken_as_resolved": "57%"}, "Tauc gap": {"bar": "missed, with an error in a change of 23%, against a bar of 9% and 39% for predicting no change", "least_change_taken_as_resolved": "26%"}, "mean bond length": {"bar": "missed, with an error in a change of 2.7% among films, against a bar of 2% and 22% for predicting no change", "least_change_taken_as_resolved": "4%"}, "mean coordination number": {"bar": "missed, with an error in a change of 13% (15% among films), against a bar of 10% and 69% for predicting no change", "least_change_taken_as_resolved": "17%"}}}, "atoms_in_the_cell": {"B": 4, "Ge": 5, "La": 4, "O": 66, "Si": 22}, "density_g_per_cm3": 2.993, "youngs_modulus_gpa": 60.75, "mean_coordination": 4.257, "mean_bond_length_angstrom": 1.803, "formation_energy_ev_per_atom": -2.827, "static_dielectric_constant": 6.079, "refractive_index": 1.57, "tauc_gap_ev": 6.412, "bulk_modulus_gpa": 42.117, "shear_modulus_gpa": 24.115, "electronic_dielectric_constant": 2.433, "hse06_gap_between_levels_at_gamma_ev": 5.523, "failures": [], "structure_from_the_learned_potential": {"cubic_cell_side_angstrom": 11.376, "positions_angstrom": {"B": [[0.784, 3.128, 5.982], [1.0, 4.404, 9.234], [0.466, 6.702, 8.149], [9.187, 0.734, 3.797]], "Ge": [[0.841, 1.078, 7.846], [0.633, 0.007, 10.742], [6.29, 6.557, 2.88], [5.138, 10.461, 0.864], [9.547, 0.065, 6.648]], "La": [[3.869, 2.497, 10.648], [0.863, 0.545, 3.88], [3.401, 4.112, 7.346], [3.574, 10.452, 7.094]], "O": [[7.819, 6.414, 3.739], [1.473, 1.026, 9.551], [2.974, 1.776, 3.477], [10.077, 3.167, 0.793], [7.673, 4.004, 7.595], [7.229, 5.607, 9.651], [8.096, 10.066, 9.659], [1.451, 8.93, 2.439], [0.212, 9.906, 9.949], [7.315, 3.337, 5.129], [7.901, 1.089, 3.913], [8.18, 1.366, 0.543], [4.128, 0.219, 5.202], [7.995, 10.692, 7.06], [6.548, 1.588, 9.686], [3.12, 3.214, 1.164], [8.181, 7.688, 10.779], [4.116, 1.427, 8.373], [5.989, 6.018, 7.392], [7.541, 3.328, 2.535], [4.649, 7.963, 6.432], [1.603, 0.127, 6.626], [8.326, 9.657, 1.032], [6.606, 8.544, 8.155], [0.26, 2.282, 5.132], [10.33, 9.746, 6.785], [7.754, 5.452, 0.868], [5.817, 10.922, 8.326], [4.613, 0.548, 0.198], [5.503, 2.036, 3.682], [5.078, 7.01, 4.015], [9.889, 0.087, 4.792], [3.793, 9.487, 1.455], [1.156, 2.77, 7.297], [0.558, 7.418, 9.294], [2.476, 9.211, 8.678], [11.365, 3.692, 9.862], [0.876, 2.155, 2.283], [1.156, 6.619, 3.891], [0.672, 5.352, 8.233], [5.249, 4.013, 8.835], [9.889, 0.97, 2.604], [6.529, 7.934, 1.87], [0.468, 9.017, 4.829], [5.641, 5.105, 2.167], [10.608, 0.695, 0.065], [9.72, 7.611, 5.207], [6.394, 3.291, 0.187], [3.151, 5.925, 5.382], [2.292, 4.106, 9.456], [3.912, 2.889, 5.642], [6.056, 9.455, 11.082], [6.195, 10.499, 2.302], [2.934, 8.447, 4.596], [1.66, 10.932, 0.745], [8.941, 1.807, 6.533], [1.954, 8.44, 11.22], [9.701, 5.469, 10.646], [8.673, 3.122, 10.053], [1.145, 4.455, 5.688], [0.227, 7.322, 6.93], [7.196, 7.84, 5.799], [10.558, 0.644, 8.011], [8.109, 9.072, 3.661], [6.366, 1.816, 7.033], [2.238, 4.334, 3.292]], "Si": [[6.824, 4.254, 1.433], [10.0, 3.868, 10.683], [1.484, 8.206, 3.878], [7.666, 9.211, 10.977], [6.554, 4.842, 8.415], [7.311, 9.329, 2.273], [8.216, 6.096, 10.816], [7.483, 2.291, 10.782], [1.361, 8.755, 9.714], [3.972, 7.315, 5.087], [2.269, 2.912, 2.461], [9.734, 1.587, 1.069], [8.254, 7.732, 4.599], [5.698, 1.193, 8.342], [7.647, 2.718, 6.598], [6.166, 7.559, 6.973], [7.032, 2.455, 3.809], [7.218, 10.056, 8.296], [1.867, 5.282, 4.498], [10.846, 8.462, 6.028], [2.24, 9.428, 1.078], [4.188, 1.697, 4.596]]}}, "structure_relaxed_by_dft": {"cubic_cell_side_angstrom": 11.35, "positions_angstrom": {"B": [[0.756, 3.124, 5.97], [0.999, 4.366, 9.202], [0.471, 6.675, 8.129], [9.163, 0.719, 3.796]], "Ge": [[0.838, 1.078, 7.828], [0.627, 0.005, 10.714], [6.28, 6.548, 2.87], [5.131, 10.456, 0.867], [9.528, 0.06, 6.639]], "La": [[3.874, 2.521, 10.619], [0.852, 0.531, 3.881], [3.401, 4.092, 7.313], [3.568, 10.431, 7.085]], "O": [[7.807, 6.398, 3.735], [1.485, 1.017, 9.527], [2.964, 1.747, 3.46], [10.044, 3.167, 0.8], [7.673, 4.003, 7.586], [7.205, 5.606, 9.633], [8.094, 10.066, 9.628], [1.444, 8.928, 2.436], [0.194, 9.875, 9.928], [7.294, 3.342, 5.118], [7.882, 1.087, 3.918], [8.155, 1.35, 0.551], [4.161, 0.203, 5.186], [7.965, 10.659, 7.02], [6.533, 1.574, 9.663], [3.114, 3.216, 1.165], [8.183, 7.688, 10.747], [4.1, 1.434, 8.348], [5.967, 5.998, 7.368], [7.544, 3.325, 2.528], [4.629, 7.949, 6.426], [1.597, 0.125, 6.596], [8.32, 9.651, 1.035], [6.596, 8.516, 8.153], [0.23, 2.271, 5.127], [10.316, 9.722, 6.798], [7.742, 5.451, 0.864], [5.8, 10.896, 8.298], [4.604, 0.568, 0.198], [5.491, 2.046, 3.649], [5.062, 6.997, 4.006], [9.869, 0.065, 4.784], [3.793, 9.47, 1.461], [1.144, 2.771, 7.285], [0.544, 7.387, 9.279], [2.464, 9.17, 8.653], [11.339, 3.656, 9.833], [0.867, 2.138, 2.269], [1.144, 6.605, 3.876], [0.68, 5.326, 8.216], [5.242, 3.993, 8.811], [9.862, 0.955, 2.601], [6.512, 7.932, 1.865], [0.454, 9.007, 4.816], [5.627, 5.091, 2.161], [10.575, 0.704, 0.046], [9.697, 7.586, 5.217], [6.385, 3.286, 0.183], [3.132, 5.916, 5.381], [2.297, 4.07, 9.43], [3.902, 2.873, 5.61], [6.053, 9.457, 11.052], [6.187, 10.501, 2.306], [2.92, 8.434, 4.585], [1.652, 10.917, 0.749], [8.933, 1.804, 6.515], [1.954, 8.424, 11.196], [9.685, 5.454, 10.609], [8.653, 3.101, 10.028], [1.114, 4.452, 5.678], [0.256, 7.3, 6.908], [7.17, 7.833, 5.787], [10.528, 0.645, 8.016], [8.097, 9.06, 3.661], [6.358, 1.82, 7.017], [2.234, 4.308, 3.304]], "Si": [[6.818, 4.248, 1.431], [9.979, 3.851, 10.657], [1.468, 8.193, 3.867], [7.665, 9.21, 10.95], [6.543, 4.833, 8.396], [7.298, 9.325, 2.276], [8.207, 6.095, 10.787], [7.463, 2.272, 10.762], [1.345, 8.726, 9.694], [3.958, 7.304, 5.078], [2.263, 2.895, 2.457], [9.713, 1.581, 1.075], [8.238, 7.718, 4.595], [5.684, 1.192, 8.319], [7.643, 2.721, 6.583], [6.148, 7.543, 6.963], [7.022, 2.454, 3.798], [7.204, 10.033, 8.271], [1.848, 5.268, 4.494], [10.825, 8.441, 6.03], [2.24, 9.416, 1.075], [4.19, 1.677, 4.568]]}}, "run_times": ["melt and quench on the learned potential PET-MAD-S 1.6 (with VASP's single points, to correct its pressure), 6 runs (96 to 104 atoms): 3,421 to 6,273 s each on 4 vCPUs (AMD EPYC, Intel Xeon).", "r²SCAN+rVV10 relaxation in VASP, 6 runs (96 to 104 atoms): 729 to 1,890 s each on 16 vCPUs (AMD EPYC, Intel Xeon).", "r²SCAN response to a field in VASP, 4 runs (96 to 101 atoms): 1,217 to 2,796 s each on 16 vCPUs (AMD EPYC, Intel Xeon).", "r²SCAN response to a field in VASP (again, by damped steps, as the Born charges had missed their sum rule) (96 atoms): 3,151 s on 16 vCPUs (AMD EPYC).", "r²SCAN+rVV10 force constants in VASP, 4 runs (96 to 101 atoms): 1,310 to 1,556 s each on 16 vCPUs (AMD EPYC).", "r²SCAN+rVV10 elastic constants in VASP, 6 runs (96 to 104 atoms): 1,531 to 3,112 s each on 16 vCPUs (AMD EPYC, Intel Xeon).", "HSE06 levels in VASP, 4 runs (96 to 101 atoms): 163 to 299 s each on 16 vCPUs (AMD EPYC, Intel Xeon).", "r²SCAN optical spectrum in VASP, 4 runs (96 to 101 atoms): 530 to 879 s each on 16 vCPUs (AMD EPYC, Intel Xeon)."]}